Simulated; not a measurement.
{"formula": "ScZr2N3", "space_group": "P-3m1", "property": "electric field gradients and quadrupole couplings", "method": {"name": "r²SCAN", "program": "dft", "known_error": "In our tests on 74 crystals, 83 quadrupole couplings of various elements lay typically 10% from the measured ones, and within 25% four times in five, though small ones can be far off."}, "notes": ["The gradients are for atoms at rest. Vzz is the tensor's principal value of largest size. A coupling is the size of eQVzz/h, for the isotope's tabulated quadrupole moment Q (Stone, IAEA, INDC(NDS)-0833, 2021). A site's number counts its element's sites in the structure's order."], "caution": "Some of these results are doubtful; see the notes after them.", "values": {"sites": {"Sc": {"Vzz_1e21_V_per_m2": 0.34, "asymmetry": 0.0, "Vzz_axis": "along c", "isotope": "45Sc", "quadrupole_coupling_size_MHz": 1.79, "highest_NQR_line_MHz": 0.383}, "Zr": {"Vzz_1e21_V_per_m2": -0.42, "asymmetry": 0.0, "isotope": "91Zr", "quadrupole_coupling_size_MHz": 1.78, "highest_NQR_line_MHz": 0.535}, "N1": {"Vzz_1e21_V_per_m2": 0.17, "asymmetry": 0.0, "isotope": "14N", "quadrupole_coupling_size_MHz": 0.082, "highest_NQR_line_MHz": 0.062}, "N2": {"Vzz_1e21_V_per_m2": -0.08, "asymmetry": 0.0, "isotope": "14N", "quadrupole_coupling_size_MHz": 0.037, "highest_NQR_line_MHz": 0.028}}}, "structure": {"cell": {"a": 3.22, "c": 7.901}, "sites": [["Sc", "1a", 0, 0, 0], ["Zr", "2d", "1/3", "2/3", 0.3326], ["N", "1b", 0, 0, 0.5], ["N", "2d", "1/3", "2/3", 0.8352]], "relaxed_in": "r²SCAN", "starting_structure": "a calculated one from the Open Quantum Materials Database"}, "ground_state": {"method": "r²SCAN", "program": "dft", "energy_above_hull_meV_per_atom": 12, "magnetic_order": "none"}, "notes_on_the_results": {"notes": ["At Zr, N1 and N2, a coarser mesh of k-points may change the gradient by up to a quarter, or by 0.04 × 10²¹ V/m² where it is small.", "The remaining notes are on the crystal's structure and ground state.", "Another structure of this formula, one from Alexandria in space group Immm, lies 10 meV per atom below the crystal."]}, "run_times": {"this_property": ["r²SCAN single point with electric field gradients (6 atoms, 6,561 k-points): 9 s on 16 vCPUs (AMD EPYC).", "r²SCAN single point with electric field gradients (6 atoms, 3,087 k-points): 18 s on 4 vCPUs (AMD EPYC).", "Together these used 3.6 vCPU-minutes."]}}